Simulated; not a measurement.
{"formula": "CoTiO3", "space_group": "R-3", "property": "relaxed structure and ground state", "method": {"name": "r²SCAN", "program": "VASP 6.6.1", "in_general": "The crystal is relaxed with density functional theory in VASP, a plane-wave PAW code, using r²SCAN, a meta-GGA functional, with spin. DFT starts from a learned potential's guess (PET-MAD or PET-OMat) where that lies near the starting structure, and from the starting structure too where the guess goes far. A few collinear magnetic orders are tried wherever a moment survives, and the relaxation keeps the starting symmetry unless such an order lowers it. All this is at 0 K, for perfectly ordered crystals, without zero-point energy, spin–orbit coupling, a Hubbard U or long-range dispersion forces. VASP gives the energies, forces and stresses, and our own optimiser moves the atoms and the cell, with the stress corrected for the finite cutoff."}, "structure": {"cell": {"a": 5.052, "c": 13.83}, "sites": [["Co", "6c", 0, 0, 0.1445], ["Ti", "6c", 0, 0, 0.3553], ["O", "18f", 0.0186, 0.3698, 0.9202]], "relaxed_in": "r²SCAN", "starting_structure": "a measured one from the Crystallography Open Database", "before_relaxation": {"space_group": "R-3", "cell": {"a": 5.065, "c": 13.92}, "sites": [["Co", "6c", 0, 0, 0.1451], ["Ti", "6c", 0, 0, 0.3535], ["O", "18f", 0.0203, 0.3777, 0.9217]]}}, "values": {"volume_Å3_per_atom": 10.19, "density_g_per_cm3": 5.04, "formation_energy_eV_per_atom": -2.482, "cohesive_energy_eV_per_atom": 6.04, "band_gap_eV": 1.35, "least_direct_gap_eV": 1.41, "magnetic_order": "antiferromagnetic", "net_spin_moment_μB_per_formula_unit": 0.0, "largest_atomic_spin_moment_μB": 2.53}, "measured": ["Measured at an unlisted temperature: a = 5.065 Å and c = 13.920 Å (Newnham et al., Acta Crystallographica 17, 240, 1964; COD 2310633). The relaxed volume is 1.2% smaller. In the measured cell, the relaxed fractional coordinates put every atom within 0.05 Å of its measured place."], "notes_on_the_results": {"notes": ["Relaxed CoTiO₃: space group R-3, 10 atoms in the primitive cell, 10.19 Å³ per atom, 5.04 g/cm³", "Neighbours: Co has 6 O (3 at 2.03 and 3 at 2.16 Å) [CoO₆ octahedron, angles 77 to 102°]. Ti has 6 O (3 at 1.87 and 3 at 2.09 Å) [TiO₆ octahedron, uneven bonds, angles 80 to 103°]. O has 2 Ti at 1.87 and 2.09 Å and 2 Co at 2.03 and 2.16 Å. The shortest Co–Ti distance is 2.92 Å, Ti–Ti 2.98 Å and Co–Co 2.98 Å.", "Formation energy: −2.482 eV per atom, from ferromagnetic fcc Co (space group Fm-3m, lower in r²SCAN than its usual form), ω-Ti (space group P6/mmm, lower in r²SCAN than its usual form) and O₂ molecules.", "Cohesive energy: 6.04 eV per atom, from free atoms. The elements' own are Co 4.70, Ti 4.67, O 2.81. These all leave out spin–orbit coupling, which usually lowers a free atom's energy more than a bound one's, and so would probably lower the crystal's cohesive energy by up to about 0.03 eV per atom.", "Magnetism: antiferromagnetic, with no net moment. Spins are parallel out to 2.98 Å, and opposed in all of the Co–Co pairs at 4.00 Å and in none at 5.05 Å. The moments within atomic spheres, whose radii are about 0.4 of each atom's shortest bond and so grow with it, are Co ±2.53, Ti ±0.04, O ±0.07 μB.", "This is the lowest state found from 11 collinear starts. On the structure relaxed from parallel spins, rougher runs with fewer k-points give the states these energies in meV per Co, by the share of Co–Co pairs that are opposed: this order (none at 2.98 Å, all at 4.00 Å and none at 5.87 Å), −5.4; parallel, 0; 1/6 at 2.98 Å, half at 4.00 Å and half at 5.87 Å, +2.8; 1/3 at 2.98 Å, none at 4.00 Å and all at 5.87 Å, +5.1; all at 2.98 Å, none at 4.00 Å and all at 5.87 Å, +464. With the full k-points, and relaxed only where that promised a gain, this state lies 5.3 meV per Co below parallel spins. Relaxing this order promised next to no gain, so its structure is the one to which the parallel start relaxed. The list leaves out further states, from +6.3 up. In the list, the state at +464 is a metal.", "Band gap (r²SCAN): 1.35 eV, indirect. The least direct gap is 1.41 eV. That is in the zone of the magnetic cell, which is twice as large as the crystal's primitive cell and folds its bands."]}, "run_times": {"this_calculation": ["VASP, r²SCAN single point, 7 runs (light settings): from 55 s (10 atoms, 50 k-points) to 5.3 min (20 atoms, 25 k-points, spin-polarised) on 4 vCPUs (AMD EPYC), summing to 18 min.", "VASP, r²SCAN single point, 8 runs (spin-polarised): from 3.2 min (10 atoms, 6×6×6 k-mesh) to 25 min (40 atoms, 16 k-points, light settings) on 16 vCPUs, summing to 93 min.", "The learned potential PET-OMat, finite-difference Hessian to precondition DFT's relaxation (10 atoms): 7 s on 4 vCPUs (AMD EPYC).", "VASP, r²SCAN relaxation (10 atoms, 4×4×4 k-mesh, spin-polarised, 3 steps): 3.4 min on 16 vCPUs (Intel Xeon).", "VASP, r²SCAN single point with band energies (20 atoms, 108 k-points, bands at 80 k-points, spin-polarised): 34 min on 16 vCPUs (Intel Xeon).", "Together these used 36 vCPU-hours."]}}